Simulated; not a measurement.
{"series": "Permittivity and gap: perovskite SrTiO₃ with 1 M for Sr in 8 formula units, stress-free", "what_changes": "M", "about": "These values are gathered from the members' own records, and the series may have further members that aren't given here. A pair of members is compared in the methods that have both. The methods disagree on it if two put it in opposite orders, each by more than any stated margin, and it's otherwise too close to tell if one is within that margin. Signs are counted likewise. A percentage is null where the mean size is within the margin. Agreement between methods doesn't show that they're right.", "quantities": [{"quantity": "1000 over the mean static permittivity", "methods_and_checks": ["DFT in VASP at 0 K, in small ordered cells, from structures that the learned potential PET-MAD proposed. Each functional has its own relaxations. A ferroelectric cell's permittivity is that of one frozen domain. So a dopant or strain that makes it more polar can lower it here, and yet raise it at room temperature, by bringing the Curie point nearer. No such permittivity has a check against measurements. Of the checks against measurements that bear on such cells, r²SCAN+rVV10 passed 2 and missed 3, as the members' records say. It missed the check of changes with doping and alloying. A doped cell is one arrangement in one shape of cell, either of which can decide the sign of a change. Undoped SrTiO₃ is slightly ferroelectric here in r²SCAN+rVV10 and PBEsol, but not in the LDA, so a change that undoes this can raise its permittivity. The real crystal isn't polar even when cold, because of its ions' quantum motion, which is left out here."], "members": [{"member": "Ba", "note": "By formal charges, its ions' shifts give a polarisation in µC/cm² of 11.5 in r²SCAN+rVV10, 14.9 in PBEsol and 4.1 in the LDA. Its own record lists a doubt.", "r²SCAN+rVV10": 3.0, "PBEsol": 4.3, "LDA": 0.8}, {"member": "Ca", "note": "By formal charges, its ions' shifts give a polarisation in µC/cm² of 8.8 in r²SCAN+rVV10, 12.3 in PBEsol and 0 in the LDA. Its own record lists a doubt.", "r²SCAN+rVV10": 1.8, "PBEsol": 2.4, "LDA": 1.3}, {"member": "Cd", "note": "By formal charges, its ions' shifts give a polarisation in µC/cm² of 9.6 in r²SCAN+rVV10, 12.1 in PBEsol and 0 in the LDA. Its own record lists a doubt.", "r²SCAN+rVV10": 2.6, "PBEsol": 3.0, "LDA": 1.3}, {"member": "Mg", "note": "By formal charges, its ions' shifts give a polarisation in µC/cm² of 29.3 in r²SCAN+rVV10, 29.8 in PBEsol and 26.9 in the LDA. Its own record lists a doubt.", "r²SCAN+rVV10": 11.9, "PBEsol": 10.2, "LDA": 12.3}, {"member": "Pb", "note": "By formal charges, its ions' shifts give a polarisation in µC/cm² of 14.7 in r²SCAN+rVV10, 17.8 in PBEsol and 11.1 in the LDA. Its own record lists a doubt.", "r²SCAN+rVV10": 4.1, "PBEsol": 5.6, "LDA": 3.2}, {"member": "Zn", "note": "By formal charges, its ions' shifts give a polarisation in µC/cm² of 29.3 in r²SCAN+rVV10, 30.2 in PBEsol and 27.6 in the LDA. Its own record lists a doubt.", "r²SCAN+rVV10": 10.9, "PBEsol": 9.2, "LDA": 12.2}], "agreement": {"margin": 0.4, "all methods": {"on_each_member's_sign": {"agree": 6, "disagree": 0}, "on_each_pair's_order": {"agree": 11, "disagree": 2, "too_close_to_tell": 2}}, "PBEsol against r²SCAN+rVV10": {"on_each_member's_sign": {"agree": 6, "disagree": 0}, "on_each_pair's_order": {"agree": 14, "disagree": 0, "too_close_to_tell": 1}, "mean_difference": 0.0667, "mean_absolute_difference_as_percent_of_the_mean_size": 21.0, "mean_absolute_difference_in_changes_between_members_as_percent_of_their_mean_size": 32.9}, "LDA against r²SCAN+rVV10": {"on_each_member's_sign": {"agree": 6, "disagree": 0}, "on_each_pair's_order": {"agree": 11, "disagree": 1, "too_close_to_tell": 3}, "mean_difference": -0.533, "mean_absolute_difference_as_percent_of_the_mean_size": 19.2, "mean_absolute_difference_in_changes_between_members_as_percent_of_their_mean_size": 30.1}}}, {"quantity": "the permittivity between fields of ±1 MV/cm along the most polarisable axis", "methods_and_checks": ["DFT in VASP at 0 K, in small ordered cells, from structures that the learned potential PET-MAD proposed. Each functional has its own relaxations. Of the checks against measurements that bear on such cells, r²SCAN+rVV10 passed none and missed 1, as the members' records say. A doped cell is one arrangement in one shape of cell, either of which can decide the sign of a change."], "members": [{"member": "Ba", "note": "The field switches it in every functional. Its own record lists a doubt.", "r²SCAN+rVV10": 253.0, "PBEsol": 269.0, "LDA": 226.0}, {"member": "Ca", "note": "The field switches it in PBEsol. Its own record lists a doubt.", "r²SCAN+rVV10": 223.0, "PBEsol": 231.0, "LDA": 184.0}, {"member": "Cd", "note": "Its own record lists a doubt.", "r²SCAN+rVV10": 207.0, "PBEsol": 211.0, "LDA": 174.0}, {"member": "Mg", "note": "Its own record lists a doubt.", "r²SCAN+rVV10": 118.0, "PBEsol": 132.0, "LDA": 112.0}, {"member": "Pb", "note": "The field switches it in every functional. Its own record lists a doubt.", "r²SCAN+rVV10": 284.0, "PBEsol": 294.0, "LDA": 255.0}, {"member": "Zn", "note": "Its own record lists a doubt.", "r²SCAN+rVV10": 124.0, "PBEsol": 137.0, "LDA": 115.0}], "agreement": {"margin": 7.6, "all methods": {"on_each_member's_sign": {"agree": 6, "disagree": 0}, "on_each_pair's_order": {"agree": 14, "disagree": 0, "too_close_to_tell": 1}}, "PBEsol against r²SCAN+rVV10": {"on_each_member's_sign": {"agree": 6, "disagree": 0}, "on_each_pair's_order": {"agree": 14, "disagree": 0, "too_close_to_tell": 1}, "mean_difference": 10.8, "mean_absolute_difference_as_percent_of_the_mean_size": 5.4, "mean_absolute_difference_in_changes_between_members_as_percent_of_their_mean_size": 6.6}, "LDA against r²SCAN+rVV10": {"on_each_member's_sign": {"agree": 6, "disagree": 0}, "on_each_pair's_order": {"agree": 14, "disagree": 0, "too_close_to_tell": 1}, "mean_difference": -23.8, "mean_absolute_difference_as_percent_of_the_mean_size": 11.8, "mean_absolute_difference_in_changes_between_members_as_percent_of_their_mean_size": 19.4}}}, {"quantity": "the gap, in eV", "methods_and_checks": ["DFT in VASP at 0 K, in small ordered cells, from structures that the learned potential PET-MAD proposed. Each functional has its own relaxations, but for the hybrids and any G₀W₀, which are on the r²SCAN+rVV10 structures. Of the checks against measurements that bear on such cells, HSE06 passed 1 and missed none, as the members' records say. A doped cell is one arrangement in one shape of cell, either of which can decide the sign of a change."], "members": [{"member": "Ba", "note": "Its own record lists a doubt.", "r²SCAN+rVV10": 2.36, "PBEsol": 2.06, "LDA": 1.91, "HSE06": 3.47, "dielectric-dependent hybrid": 3.39}, {"member": "Ca", "note": "Its own record lists a doubt.", "r²SCAN+rVV10": 2.44, "PBEsol": 2.1, "LDA": 2.06, "HSE06": 3.55, "dielectric-dependent hybrid": 3.48}, {"member": "Cd", "note": "Its own record lists a doubt.", "r²SCAN+rVV10": 2.52, "PBEsol": 2.17, "LDA": 2.12, "HSE06": 3.64, "dielectric-dependent hybrid": 3.54}, {"member": "Mg", "note": "Its own record lists a doubt.", "r²SCAN+rVV10": 2.6, "PBEsol": 2.21, "LDA": 2.16, "HSE06": 3.73, "dielectric-dependent hybrid": 3.77}, {"member": "Pb", "note": "Its own record lists a doubt.", "r²SCAN+rVV10": 2.48, "PBEsol": 2.16, "LDA": 2.06, "HSE06": 3.59, "dielectric-dependent hybrid": 3.5}, {"member": "Zn", "note": "Its own record lists a doubt.", "r²SCAN+rVV10": 2.6, "PBEsol": 2.22, "LDA": 2.17, "HSE06": 3.74, "dielectric-dependent hybrid": 3.74}], "agreement": {"margin": 0.02, "all methods": {"on_each_member's_sign": {"agree": 6, "disagree": 0}, "on_each_pair's_order": {"agree": 12, "disagree": 0, "too_close_to_tell": 3}}, "PBEsol against r²SCAN+rVV10": {"on_each_member's_sign": {"agree": 6, "disagree": 0}, "on_each_pair's_order": {"agree": 13, "disagree": 0, "too_close_to_tell": 2}, "mean_difference": -0.347, "mean_absolute_difference_as_percent_of_the_mean_size": 13.9, "mean_absolute_difference_in_changes_between_members_as_percent_of_their_mean_size": 37.2}, "LDA against r²SCAN+rVV10": {"on_each_member's_sign": {"agree": 6, "disagree": 0}, "on_each_pair's_order": {"agree": 13, "disagree": 0, "too_close_to_tell": 2}, "mean_difference": -0.42, "mean_absolute_difference_as_percent_of_the_mean_size": 16.8, "mean_absolute_difference_in_changes_between_members_as_percent_of_their_mean_size": 27.9}, "HSE06 against r²SCAN+rVV10": {"on_each_member's_sign": {"agree": 6, "disagree": 0}, "on_each_pair's_order": {"agree": 14, "disagree": 0, "too_close_to_tell": 1}, "mean_difference": 1.12, "mean_absolute_difference_as_percent_of_the_mean_size": 44.8, "mean_absolute_difference_in_changes_between_members_as_percent_of_their_mean_size": 12.8}, "dielectric-dependent hybrid against r²SCAN+rVV10": {"on_each_member's_sign": {"agree": 6, "disagree": 0}, "on_each_pair's_order": {"agree": 13, "disagree": 0, "too_close_to_tell": 2}, "mean_difference": 1.07, "mean_absolute_difference_as_percent_of_the_mean_size": 42.8, "mean_absolute_difference_in_changes_between_members_as_percent_of_their_mean_size": 65.1}}}]}